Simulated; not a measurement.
{"formula": "MgRuIn2", "space_group": "Cmcm", "property": "orbital make-up of the electronic states", "method": {"name": "r²SCAN, with Löwdin's projections of the states", "program": "our DFT code", "known_error": "In our tests on 61 crystals, our DFT code and VASP agreed within 0.05 eV on a centre and 1 point on a share nine times in ten, but another choice of orbitals often changes a share by 10 to 60% of itself, and typically moves a centre by 0.1 eV, or by 0.3 for an early metal's d and 0.7 for a metal's p."}, "notes": ["Our DFT code projects the states on free atoms' orbitals, made orthogonal by Löwdin's method, and our own script averages over energy, so counts and shares are approximate.", "A shell's centre is the mean energy of the middle 80% of its filled states, over all its element's atoms, and its marks are the means around their 10% and 90% points. Its count includes its share of the bonds, so a formally empty shell has one too.", "Energies are from the Fermi level, and states are counted down to −12 eV, or −17 for In 5s and In 5p. A shell may have gaps between its marks, so its centre is a mean and needn't be a level. Weight in a distant band can pull a mark far out, and the centre too.", "Densities of states are of both spins, and are converged to about 5%, except beside narrow peaks and in dips. Those at the Fermi level are averaged over about 0.1 eV, so beside a steep edge they take in its tail.", "The rest of the states lies in shells that aren't named, such as most elements' outer s, or in no orbital, as between the atoms. Most metals' empty p shells aren't projected on, so their neighbours' counts and shares take in part of that weight.", "These states are calculated without spin–orbit coupling, which would split In 5p."], "values": {"filled_shells": {"Ru 4d": {"electrons_per_atom": 7.7, "centre_eV": -1.56, "lower_mark_eV": -3.3, "upper_mark_eV": -0.6}, "In 5s": {"electrons_per_atom": 1.2, "centre_eV": -5.51, "lower_mark_eV": -8.4, "upper_mark_eV": -1.8}, "In 5p": {"electrons_per_atom": 2.2, "centre_eV": -3.05, "lower_mark_eV": -6.9, "upper_mark_eV": -0.5}}, "states_at_the_fermi_level_per_eV_per_atom": 0.25, "mean_states_per_eV_per_atom_in_ranges_from_the_fermi_level": {"−1.5 to 0 eV": 0.98, "−0.3 to 0 eV": 0.49, "0 to 0.3 eV": 0.15, "0 to 1.5 eV": 0.35}, "shares_at_the_fermi_level_percent": {"In 5p": 51, "Ru 4d": 35, "In 5s": 4, "the rest": 9}, "states_at_the_fermi_level_per_eV_per_atom_of_its_element": {"Ru 4d": 0.35, "In 5s": 0.022, "In 5p": 0.26}}, "structure": {"cell": {"a": 3.454, "b": 10.458, "c": 8.685}, "sites": [["Mg", "4c", 0, 0.0495, 0.25], ["Ru", "4c", 0, 0.7567, 0.25], ["In", "8f", 0, 0.363, 0.046]], "relaxed_in": "r²SCAN", "starting_structure": "a calculated one from the Alexandria database"}, "ground_state": {"method": "r²SCAN", "program": "our DFT code", "energy_above_hull_meV_per_atom": 81, "magnetic_order": "none"}, "notes_on_the_results": {"notes": ["Within 1.5 eV of the Fermi level the density of states, per eV and atom and averaged over about 0.1 eV, is highest (1.54) at −1.15 eV. It stays above half of that from −2.33 to −0.58 eV, which reaches beyond those 1.5 eV. Within 1.5 eV of the Fermi level it is lowest (0.14) at +0.15 eV."]}, "run_times": {"this_property": ["Our DFT code, r²SCAN single point with density of states (8 atoms, 484 k-points, 3,200-point k-mesh for the density of states): 30 s on 16 vCPUs (AMD EPYC)."]}}